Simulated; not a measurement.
{"formula": "Ba2CaV2O8", "space_group": "R-3m", "property": "dielectric response", "method": {"name": "r²SCAN perturbation theory, at 0 K", "program": "dft"}, "notes": ["The indices and the reflectance, at normal incidence, hold well below the gap and above the vibrations, and the polarisability is by Clausius and Mossotti's relation. A single permittivity is a mean over directions, and the single index and the reflectance follow from the mean electronic permittivity. The principal indices are listed lowest first, and the birefringence is their spread.", "Tensors have x along a and y in the plane of a and b, and a Born tensor is that of the atom at its site's listed position, with a row for each direction of the field. An element's sites are numbered in the structure's order.", "The listed frequencies are harmonic, at Γ and transverse, with each degenerate set given once, and a negative one is imaginary. Stability away from Γ wasn't calculated.", "The remaining notes are on the crystal's structure and ground state.", "In our tests on thirteen oxides of pentavalent V, the gap in r²SCAN was from 13% narrower than the measured one to 30% wider, and more often wider."], "caution": "Some of these results are doubtful; see the notes after them.", "values": {"static_permittivity": null, "electronic_permittivity": 3.7, "ionic_permittivity": null, "refractive_index": 1.92, "principal_refractive_indices": [1.913, 1.913, 1.946], "birefringence": 0.033, "reflectance_below_the_gap": 0.1, "electronic_polarisability_Å3_per_formula_unit": 22.1, "static_permittivity_tensor": null, "electronic_permittivity_tensor": [[3.66, 0, 0], [0, 3.66, 0], [0, 0, 3.79]], "born_charges_e": [{"site": "Ba", "mean": 3.06, "tensor": [[2.7, 0, 0], [0, 2.7, 0], [0, 0, 3.78]]}, {"site": "Ca", "mean": 2.6, "tensor": [[2.82, 0, 0], [0, 2.82, 0], [0, 0, 2.15]]}, {"site": "V", "mean": 3.43, "tensor": [[3.41, 0, 0], [0, 3.41, 0], [0, 0, 3.47]]}, {"site": "O1", "mean": -1.82, "tensor": [[-0.87, 0, 0], [0, -0.87, 0], [0, 0, -3.72]]}, {"site": "O2", "mean": -1.99, "tensor": [[-2.64, 0.74, 0.61], [0.74, -1.79, -0.35], [0.63, -0.37, -1.53]]}], "infrared_active_frequencies_cm-1": [-69, 98, 138, 141, 192, 342, 360, 377, 789, 831, 938], "permittivity_that_each_adds": null, "other_optical_frequencies_cm-1": [84, 106, 113, 125, 129, 130, 197, 317, 384, 414, 785, 849, 912], "highest_polar_longitudinal_frequency_cm-1": 1013}, "structure": {"cell": {"a": 5.711, "c": 20.779}, "sites": [["Ba", "6c", 0, 0, 0.2014], ["Ca", "3a", 0, 0, 0], ["V", "6c", 0, 0, 0.4006], ["O", "6c", 0, 0, 0.3203], ["O", "18h", 0.1685, 0.8315, 0.0939]], "relaxed_in": "r²SCAN", "starting_structure": "a calculated one from the Open Quantum Materials Database"}, "ground_state": {"method": "r²SCAN", "program": "dft", "energy_above_hull_meV_per_atom": 54, "magnetic_order": "none"}, "notes_on_the_results": {"notes": ["The static permittivity is too unsure to count as a result. A vibration at Γ is imaginary, at 69i cm⁻¹, so in r²SCAN the crystal would distort, unless zero-point motion or heat holds it. The ions' response holds only at a minimum. Moving the atoms along the vibration at 69i cm⁻¹ would lower the space group to Cm or C2, or further, depending on how its components are combined. From the electrons and the real vibrations alone, the static permittivity would be 13.8 in the plane of a and b and 11.7 along c, with a mean of 13.1. That leaves out a polar vibration that came out imaginary or at zero, so a real crystal's value may be far higher for a field along that vibration's dipole.", "The lowest optical vibration's kinetic energy is 62% O and 37% Ca, and the highest one's 84% O and 16% V.", "By site, the lowest vibration's kinetic energy is 49% O1, 37% Ca and 14% O2.", "The structure's symmetry forbids piezoelectricity."], "on_the_method": {"known_error": "In our tests against measurements, in r²SCAN, electronic permittivities under 5, in transition metals' compounds, were typically 10% off (4 crystals)."}}, "run_times": {"this_property": ["r²SCAN DFPT Γ-point phonons, permittivity and Born charges with their ground state (13 atoms, 4×4×4 k-mesh, further k-points of its own for the field's response): 30 s on 16 vCPUs (Intel Xeon)."]}}